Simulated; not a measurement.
{"formula": "KNpGeO5", "space_group": "C2/c", "property": "effective masses", "method": {"name": "r²SCAN without spin–orbit coupling or phonons, as the bare bands' conductivity masses, averaged over each edge's carriers at 300 K", "program": "The DFT code and BoltzTraP2 26.3.1"}, "notes": ["A carrier's mass is the harmonic mean over directions.", "The distance to the next band is the least at one k-point, among the states within 0.1 eV of the edge.", "The masses are averaged over magnetic domains.", "The moments are held in their order, which a real crystal may have lost at 300 K. Another order, even of nearly the same energy, can halve or double a heavy mass.", "Values are capped at 50 mₑ. A heavier mass is only rough, and the interpolation's noise can make it far too light.", "In reality an actinide's 5f bands are much changed by spin–orbit coupling and by correlation, which are left out, so the figures for any edge that is made of them are only a rough guide.", "The remaining notes are on the crystal's structure and ground state.", "A partly filled 5f shell has several states in r²SCAN, and a calculation can end in one that is up to 0.1 eV per atom above the lowest, with another gap and another ranking of the magnetic orders.", "The ground state's moments on neptunium are the spins alone, without the orbital moments that spin–orbit coupling brings. The real moments on neptunium, and their order, may be quite different, or they may vanish.", "r²SCAN puts the filled 5f levels of neptunium too high and the empty ones too low, so the real gap may be much wider than r²SCAN's, as it was by 1.5 to 2 eV in our tests of three dioxides.", "With spin–orbit coupling a gap in r²SCAN is usually too narrow, so it needn't be nearer the real one than the gap without.", "r²SCAN can choose the wrong magnetic order, or give one to a crystal that really has none."], "caution": "Some of these results are doubtful; see the notes after them.", "structure": {"cell": {"a": 7.261, "b": 9.679, "c": 7.873, "beta": 114.79}, "sites": [["K", "4e", 0, 0.334, 0.25], ["Np", "4a", 0, 0, 0], ["Ge", "4e", 0, 0.6873, 0.25], ["O", "4e", 0, 0.0655, 0.25], ["O", "8f", 0.0897, 0.2088, 0.6172], ["O", "8f", 0.1927, 0.4245, 0.899]], "relaxed_in": "r²SCAN", "starting_structure": "a calculated one from the Alexandria database"}, "values": {"electron_mass_mₑ": 10, "electron_masses_by_direction_mₑ": {"along c": 4.6, "normal to the bc plane": 18, "along b": 49}, "electron_density_of_states_mass_mₑ": 11, "effective_density_of_conduction_states_at_300_K_per_cm3": 9e+20, "distance_to_the_next_conduction_band_of_its_spin_eV": 0.0, "hole_mass_mₑ": 24, "hole_masses_by_direction_mₑ": {"at 17° from the normal to the bc plane": 12, "along b": 29, "at 17° from c": "over 50"}, "hole_density_of_states_mass_mₑ": 15, "effective_density_of_valence_states_at_300_K_per_cm3": 1.4e+21, "distance_to_the_next_valence_band_of_its_spin_eV": 0.0}, "ground_state": {"method": "r²SCAN", "program": "dft", "energy_above_hull_meV_per_atom": 46, "magnetic_order": "antiferromagnetic"}, "notes_on_the_results": {"notes": ["Holes: 12.2 mₑ at 17° from the normal to the bc plane, 29.0 along b and 110 at 17° from c, with a harmonic mean of 24.0. Their density-of-states mass, with all bands and valleys, is 14.6 mₑ. At the edge's own wavevector, the next band of its spin lies 0.14 eV lower. Among the states within 0.1 eV of the edge, that vertical distance falls to zero.", "HSE06 puts a band edge in another valley, so the masses may differ from these.", "The gap of these bands, 1.15 eV, is well under HSE06's, 3.30, so their edges may be other states than the real ones, or have other shapes.", "The magnetic cell is twice as large as the crystal's primitive cell. That folds the bands, so the next band can be the same one, brought from another wavevector.", "The remaining notes are on the crystal's structure and ground state.", "The ground state's band edges weren't searched for again with spin–orbit coupling, so its gap with that may be too wide."], "on_the_method": {"known_error": "We have no test on magnets or on bands as narrow as its electrons' and holes', whose masses depend strongly on the functional, and whose real carriers often hop as small polarons."}}, "run_times": {"this_property": ["r²SCAN single point with band energies, 4 runs (32 atoms, 90 k-points, spin-polarised): from 4.3 min (bands at 61 k-points) to 7.4 min (bands at 320 k-points) on 16 vCPUs (Intel Xeon), summing to 24 min.", "BoltzTraP2, band interpolation and Boltzmann transport (32 atoms, 22 bands, 327 irreducible k-points): 4 s on 4 vCPUs (AMD EPYC).", "Together these used 6.5 vCPU-hours."]}}